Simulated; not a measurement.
{"material": "amorphous SiO₂/largely crystalline HfO₂ with an oxide layer of 75% Zr and 25% Na", "family": "dipole layers between amorphous silica and largely crystalline hafnia", "design": {"dopant": "Zr", "codopant": "Na", "share": 25}, "added_cations_1e14_per_cm2": {"Na": 1.81, "Zr": 5.44}, "method": "Learned potentials made this structure. NEP89 quenched the two films, and PET-MAD relaxed them, and then, with every mass set to 25 u, melted the middle of the stack at 5000 K, held it at 3200 K for 4.5 ps, cooled it to 1400 K in 9 ps and then to 100 K, and relaxed it. r²SCAN at 500 eV (PAW, Γ point, dipole correction) then relaxed it for up to 12 steps, towards 0.12 eV/Å. Atoms tagged 0 stayed where the potentials put them, and those tagged 2 moved as one body. The undoped stacks' and crystalline oxides' values were calculated beforehand in the DFT code, with the same PAW files. A threshold shift is the vacuum step of a blank, which is the same stack with a layer of HfO₂, less this stack's.", "check_against_measurements": "This method missed its check: for six elements, differences between mean shifts were 0.32 V off, where 0.25 was allowed and predicting no change gives 0.44. That supports a large change's direction, and not its size. The other quantities are unchecked. No measured shift was compared for Na. No measured shift was compared for Zr.", "limits": "There is no silicon channel, gate metal or fixed charge, and the layer was put at the interface by hand. The potentials have no explicit long-range electrostatics. PET-MAD's energies favour large dipoles more than r²SCAN's do, so it probably exaggerates differences between layers. The slab's free faces can set its gap. The melt's height is fixed by an assumed volume for each oxide, which the added thickness mostly repeats.", "note": "This is one small glass. Its step scatters from glass to glass by 0.6 to 1.2 V, depending on the layer, so only the mean of many is a prediction. A state's shares are as the DFT code divides it among the atoms, and another division would give other shares.", "zero_of_the_shifts": "The blank only adds HfO₂ to HfO₂, which should shift nothing, yet its vacuum step lies 0.26 ± 0.05 V from that of the stack with no layer, for an unknown cause. So the zero of these shifts is unsure by about that much, and those from the blank were mostly more negative than the measured ones.", "threshold_shift_of_all_cells_V": {"mean": -0.462, "standard_error": 0.076, "cells": 128, "mean_from_the_stack_with_no_layer": -0.198}, "r2SCAN": {"vacuum_step_hafnia_less_silica_eV": -0.745, "slab_gap_eV": 4.326, "highest_filled_state_shares": {"Si": 0.0, "O": 0.94, "Hf": 0.03, "Zr": 0.02, "Na": 0.0}, "lowest_empty_state_shares": {"Si": 0.0, "O": 0.4, "Hf": 0.51, "Zr": 0.09, "Na": 0.0}, "threshold_shift_V": -1.034, "largest_force_left_eV_per_angstrom": 0.114, "dopants": {"Na": {"effective_coordination_number": 3.12, "oxygen_bond_angstrom": 2.349, "share_of_its_oxygens_on_Si": 0.57, "share_of_its_oxygens_on_Hf": 0.43}, "Zr": {"effective_coordination_number": 5.6, "oxygen_bond_angstrom": 2.111, "share_of_its_oxygens_on_Si": 0.25, "share_of_its_oxygens_on_Hf": 0.71}}, "Si_O_Si_bridges": 43, "oxygens_on_one_Si": 10, "O_O_bonds": 0}, "structure_from_the_learned_potentials": {"cell_angstrom": [10.5, 10.5, 29.0], "elements": "Si O O Si O O O O O O O O O O Si O O O O Si O Si O Si O O O Si O O Si O Si Si O O O O O Si O O Si Si Si Si Si O O O O O O Si Si O O O Si Si Si Si O O O O O O Si Si O O O O O Hf O O Hf Hf O O O Hf Hf O Hf O Hf O O Hf O O O O O O O O O O Hf Hf O Hf O Hf Hf Hf O O Hf O O O O O O O O Hf O O O O O O Hf O O Hf O Hf Hf O Hf O Hf Hf Hf O O O Zr O Zr O O Zr O O Zr Zr O Zr O O O O O Na O Na O", "tags": "011000001100101101111111010100100110011011101011111001101100001100000110122221121212221222111222221221211121111121112211121121211222111122212122111111111111111111111", "positions_angstrom": [[5.218, 5.362, 8.041], [2.082, 5.001, 13.821], [8.116, 3.713, 9.486], [4.324, 3.213, 6.152], [1.137, 1.319, 5.967], [6.629, 0.207, 6.17], [0.399, 10.289, 8.122], [4.559, 6.758, 7.482], [2.561, 3.237, 10.327], [1.196, 10.035, 14.292], [2.836, 3.386, 5.51], [2.194, 7.564, 6.697], [0.907, 8.047, 9.841], [7.838, 1.337, 8.287], [1.604, 3.804, 9.181], [1.707, 5.458, 9.253], [4.456, 1.588, 6.28], [9.211, 9.373, 9.937], [6.094, 7.164, 11.525], [8.74, 10.163, 11.272], [5.223, 5.523, 9.637], [4.184, 10.031, 9.43], [3.783, 6.045, 11.941], [5.778, 2.843, 11.94], [0.028, 6.51, 5.549], [0.084, 0.462, 17.2], [10.154, 7.907, 7.703], [0.799, 6.472, 10.226], [5.563, 3.87, 5.276], [4.366, 4.037, 7.574], [10.09, 10.193, 14.168], [4.326, 9.26, 6.329], [7.028, 4.199, 5.977], [9.416, 4.631, 9.117], [3.637, 8.712, 16.075], [3.38, 8.829, 8.694], [7.637, 2.713, 6.186], [4.881, 9.376, 10.71], [3.249, 0.747, 9.906], [1.472, 2.885, 6.246], [5.875, 4.466, 11.861], [9.745, 5.917, 10.075], [5.909, 8.769, 11.793], [0.607, 7.782, 6.379], [2.44, 6.221, 12.851], [0.201, 0.11, 6.5], [2.565, 7.6, 15.477], [4.26, 2.256, 11.99], [1.976, 2.227, 18.071], [4.337, 0.846, 14.842], [9.578, 1.227, 14.463], [1.792, 2.91, 7.838], [9.182, 0.542, 6.189], [5.227, 5.812, 11.244], [7.783, 2.112, 9.727], [9.522, 5.233, 7.599], [6.381, 2.2, 10.549], [9.639, 9.916, 12.594], [10.381, 8.952, 8.935], [7.81, 1.194, 6.685], [5.103, 0.162, 6.722], [3.623, 8.076, 7.268], [0.042, 3.522, 9.5], [8.715, 1.273, 10.828], [5.194, 0.178, 8.329], [0.514, 9.245, 5.665], [6.644, 5.122, 7.272], [0.252, 3.848, 5.773], [9.777, 5.136, 6.011], [2.985, 1.857, 11.045], [5.637, 4.804, 17.924], [8.309, 4.967, 5.29], [0.464, 7.121, 19.172], [5.46, 8.457, 21.9], [5.462, 5.738, 21.715], [1.964, 6.992, 23.297], [1.963, 5.739, 21.715], [7.473, 2.805, 16.305], [0.256, 3.403, 18.3], [5.458, 1.737, 23.289], [5.457, 9.901, 17.959], [3.709, 0.444, 23.653], [3.833, 4.559, 20.023], [7.21, 9.575, 22.186], [0.211, 4.33, 22.203], [1.958, 3.212, 21.907], [2.126, 4.191, 15.649], [7.207, 2.884, 23.723], [8.957, 1.737, 23.291], [8.96, 3.215, 21.91], [7.279, 9.592, 11.582], [7.142, 8.578, 18.402], [9.027, 2.244, 18.091], [7.21, 8.139, 23.719], [1.954, 0.488, 21.702], [8.964, 5.743, 21.721], [8.957, 0.49, 21.702], [1.962, 8.459, 21.899], [3.698, 1.757, 19.779], [0.208, 2.884, 23.724], [5.459, 0.486, 21.701], [8.861, 7.612, 17.855], [3.71, 4.327, 22.196], [3.806, 8.72, 18.332], [5.511, 2.207, 18.039], [5.508, 5.956, 19.635], [3.712, 8.14, 23.718], [1.959, 5.914, 19.622], [2.511, 0.946, 13.98], [1.836, 0.682, 19.506], [7.051, 4.553, 20.077], [3.558, 7.114, 19.546], [5.461, 6.991, 23.298], [8.387, 10.15, 17.908], [3.825, 9.802, 20.034], [6.302, 7.742, 15.693], [7.207, 0.442, 23.658], [3.714, 5.695, 23.67], [2.004, 9.569, 18.177], [1.137, 7.683, 16.225], [1.811, 2.465, 14.788], [3.711, 9.575, 22.182], [7.252, 1.848, 19.822], [1.948, 1.27, 12.099], [7.211, 5.696, 23.676], [6.836, 0.45, 15.554], [8.961, 8.462, 21.908], [0.072, 9.851, 19.943], [9.048, 0.74, 19.608], [5.461, 3.211, 21.904], [0.218, 5.696, 23.679], [1.957, 1.737, 23.29], [0.232, 1.907, 19.872], [3.736, 3.249, 18.36], [5.496, 0.759, 19.581], [3.932, 3.388, 16.265], [0.212, 9.577, 22.184], [0.206, 0.442, 23.659], [8.963, 6.994, 23.304], [7.267, 3.35, 18.394], [7.21, 4.329, 22.201], [7.142, 9.78, 20.066], [3.708, 2.885, 23.719], [0.215, 8.14, 23.717], [5.368, 6.02, 16.19], [6.48, 2.417, 13.328], [0.026, 9.023, 17.447], [9.422, 9.395, 15.432], [0.255, 4.638, 20.016], [9.124, 6.203, 19.52], [5.468, 7.338, 18.055], [5.949, 4.614, 15.033], [8.727, 1.021, 16.298], [5.751, 2.543, 15.31], [5.374, 9.076, 13.274], [5.488, 9.546, 15.181], [2.566, 7.54, 13.838], [8.883, 4.79, 18.167], [2.153, 4.736, 18.007], [7.261, 7.112, 19.834], [3.321, 6.177, 15.932], [9.596, 6.004, 16.214], [1.241, 6.376, 11.768], [8.88, 2.628, 12.949], [0.284, 4.047, 16.373]]}, "structure_after_r2SCAN": {"cell_angstrom": [10.5, 10.5, 29.0], "elements": "Si O O Si O O O O O O O O O O Si O O O O Si O Si O Si O O O Si O O Si O Si Si O O O O O Si O O Si Si Si Si Si O O O O O O Si Si O O O Si Si Si Si O O O O O O Si Si O O O O O Hf O O Hf Hf O O O Hf Hf O Hf O Hf O O Hf O O O O O O O O O O Hf Hf O Hf O Hf Hf Hf O O Hf O O O O O O O O Hf O O O O O O Hf O O Hf O Hf Hf O Hf O Hf Hf Hf O O O Zr O Zr O O Zr O O Zr Zr O Zr O O O O O Na O Na O", "tags": "011000001100101101111111010100100110011011101011111001101100001100000110122221121212221222111222221221211121111121112211121121211222111122212122111111111111111111111", "positions_angstrom": [[5.218, 5.362, 8.041], [2.182, 4.905, 13.601], [8.128, 3.69, 9.495], [4.324, 3.213, 6.152], [1.137, 1.319, 5.967], [6.629, 0.207, 6.17], [0.399, 10.289, 8.122], [4.559, 6.758, 7.482], [2.652, 3.3, 10.25], [1.435, 10.007, 14.048], [2.836, 3.386, 5.51], [2.194, 7.564, 6.697], [0.897, 8.065, 9.85], [7.838, 1.337, 8.287], [1.617, 3.844, 9.154], [1.678, 5.497, 9.181], [4.456, 1.588, 6.28], [9.145, 9.361, 9.855], [6.116, 7.115, 11.518], [8.743, 10.127, 11.227], [5.312, 5.508, 9.608], [4.198, 10.019, 9.43], [3.723, 6.076, 11.69], [5.734, 2.791, 11.866], [0.028, 6.51, 5.549], [0.194, 0.41, 17.197], [10.154, 7.907, 7.703], [0.752, 6.478, 10.168], [5.563, 3.87, 5.276], [4.366, 4.037, 7.574], [10.33, 10.17, 13.957], [4.326, 9.26, 6.329], [7.028, 4.199, 5.977], [9.41, 4.621, 9.112], [3.766, 8.614, 15.828], [3.38, 8.829, 8.694], [7.637, 2.713, 6.186], [4.936, 9.374, 10.696], [3.252, 0.738, 9.868], [1.472, 2.885, 6.246], [5.742, 4.413, 11.844], [9.699, 5.938, 10.03], [5.93, 8.72, 11.797], [0.607, 7.782, 6.379], [2.438, 6.174, 12.672], [0.201, 0.11, 6.5], [2.696, 7.517, 15.239], [4.22, 2.141, 11.99], [2.099, 2.184, 17.743], [4.502, 0.838, 14.731], [9.816, 1.199, 14.257], [1.792, 2.91, 7.838], [9.182, 0.542, 6.189], [5.224, 5.795, 11.193], [7.748, 2.099, 9.716], [9.522, 5.233, 7.599], [6.297, 2.202, 10.444], [9.776, 9.85, 12.433], [10.381, 8.952, 8.935], [7.81, 1.194, 6.685], [5.103, 0.162, 6.722], [3.623, 8.076, 7.268], [0.067, 3.547, 9.519], [8.645, 1.244, 10.823], [5.194, 0.178, 8.329], [0.514, 9.245, 5.665], [6.644, 5.122, 7.272], [0.252, 3.848, 5.773], [9.777, 5.136, 6.011], [2.944, 1.88, 10.955], [5.794, 4.748, 17.588], [8.309, 4.967, 5.29], [0.604, 7.047, 18.867], [5.58, 8.336, 21.542], [5.581, 5.617, 21.358], [2.083, 6.872, 22.94], [2.082, 5.618, 21.358], [7.688, 2.797, 15.997], [0.368, 3.316, 17.994], [5.578, 1.616, 22.931], [5.538, 9.821, 17.523], [3.828, 0.323, 23.296], [3.959, 4.447, 19.675], [7.329, 9.454, 21.828], [0.33, 4.209, 21.846], [2.077, 3.091, 21.549], [2.247, 4.136, 15.432], [7.327, 2.763, 23.366], [9.077, 1.616, 22.934], [9.08, 3.094, 21.553], [7.32, 9.525, 11.642], [7.262, 8.432, 17.922], [9.146, 2.194, 17.816], [7.329, 8.018, 23.362], [2.073, 0.368, 21.345], [9.084, 5.622, 21.364], [9.077, 0.369, 21.345], [2.082, 8.338, 21.542], [3.841, 1.622, 19.387], [0.328, 2.763, 23.367], [5.578, 0.365, 21.344], [9.045, 7.531, 17.532], [3.83, 4.206, 21.838], [3.908, 8.609, 18.058], [5.669, 2.123, 17.638], [5.623, 5.866, 19.317], [3.831, 8.02, 23.361], [2.077, 5.818, 19.288], [2.725, 0.943, 13.738], [1.915, 0.614, 19.134], [7.17, 4.459, 19.748], [3.65, 7.018, 19.291], [5.581, 6.87, 22.941], [8.447, 10.071, 17.556], [4.018, 9.687, 19.701], [6.632, 7.829, 15.712], [7.327, 0.322, 23.301], [3.833, 5.575, 23.313], [2.127, 9.462, 17.884], [1.285, 7.56, 16.011], [1.998, 2.364, 14.647], [3.831, 9.454, 21.824], [7.37, 1.749, 19.484], [1.847, 1.345, 11.96], [7.331, 5.575, 23.318], [7.035, 0.45, 15.294], [9.081, 8.341, 21.55], [0.18, 9.72, 19.622], [9.178, 0.62, 19.25], [5.58, 3.09, 21.546], [0.338, 5.575, 23.321], [2.077, 1.616, 22.933], [0.349, 1.821, 19.577], [3.876, 3.155, 18.04], [5.659, 0.629, 19.212], [4.088, 3.37, 15.976], [0.332, 9.456, 21.826], [0.325, 0.321, 23.301], [9.083, 6.873, 22.946], [7.408, 3.284, 18.087], [7.33, 4.208, 21.843], [7.216, 9.649, 19.675], [3.828, 2.764, 23.362], [0.335, 8.019, 23.36], [5.552, 6.033, 15.921], [6.548, 2.352, 13.169], [0.173, 8.905, 17.222], [9.694, 9.385, 15.24], [0.383, 4.55, 19.675], [9.253, 6.129, 19.199], [5.501, 7.245, 17.79], [6.14, 4.629, 14.802], [8.901, 0.981, 16.049], [5.891, 2.52, 15.167], [5.362, 8.963, 13.271], [5.621, 9.598, 15.149], [2.594, 7.493, 13.617], [9.0, 4.732, 17.85], [2.298, 4.667, 17.654], [7.381, 7.003, 19.41], [3.503, 6.107, 15.63], [9.672, 5.929, 15.887], [1.149, 6.308, 11.707], [8.894, 2.653, 12.915], [0.376, 3.969, 16.077]]}, "run_times": ["melt and quench of 2 cells with the learned potential PET-MAD, 64 runs (165 atoms): 2,110 to 6,546 s each on 4 vCPUs (AMD EPYC, Intel Xeon).", "r²SCAN relaxation, 128 runs (165 atoms): 109 to 1,124 s each on 16 vCPUs (AMD EPYC, Intel Xeon).", "HSE06 single point, 4 runs (165 atoms): 453 to 757 s each on 16 vCPUs (AMD EPYC)."]}